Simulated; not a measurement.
{"conductor": "Cu (fcc)", "boundary": "Σ5 (310)[001] symmetric tilt boundary", "disorientation_deg": 36.9, "guest": "H", "series": ["The resistance that guests add to the Σ5 (310)[001] symmetric tilt boundary of Cu (fcc)", "The resistance that H adds to conductors' grain boundaries"], "method": "Landauer transmission at zero bias between two semi-infinite perfect crystals, from plane-wave PAW DFT in our DFT code, in r²SCAN, PBEsol and LAK (the meta-GGA of Lebeda, Aschebrock and Kümmel), all on one structure. The junction's potential comes from a slab of 85 atoms, with about 15 Å or more of each crystal, k-points that span 38 Å or more, a Gaussian smearing of 0.1 eV and no search for lower electronic states. Each crystal's potential comes from a bulk run of its own. The plane waves fade out smoothly around 510 eV in r²SCAN, 480 eV in PBEsol and 570 eV in LAK. The conductance per area, G, is averaged over the electrons' energies at 300 K, with the atoms at rest, and is summed over 1,089 inequivalent k-points in r²SCAN, which the program refined. With G₁ and G₂ the perfect crystals' ballistic conductances, the specific resistance is 1/G − (1/G₁ + 1/G₂)/2, a formula that takes the arriving electrons' directions to be randomised. 1 fΩ m² is 10⁻¹⁵ Ω m². Those sizes and methods are of the cell with 4.95 guests per nm². The clean boundary has the same cutoffs, in its own repeat.", "structure_found_by": "The clean boundary is flat, ordered and at 0 K. 1,189 trials on interatomic potentials, ranked by the learned potential PET-MAD, proposed its forms. r²SCAN relaxed the best in a periodic bicrystal, whose boundaries are about 12 Å apart, and this is the lowest that ended soundly, or the simplest that ties with it. It was then set between two perfect crystals at r²SCAN's lattice, which were held at the offset of that bicrystal's grains, and r²SCAN relaxed the 17 Å between them again, in a slab with about 7 Å or more of each. At 1.24 guests per nm², a learned potential proposed the guest's sites, r²SCAN relaxed 8 of them, and the lowest sound one was taken. Each denser cell starts from that site in a smaller repeat, with no new search, so it needn't be the lowest form at its coverage, and whether it would form wasn't calculated. Every cell was relaxed as a bicrystal with guests at one of its two boundaries, whose grains could part and slide, and then between perfect crystals as the clean one was. The guests are an ordered array, and not a random one. The dilute guest had no moment over 0.1 μB, so no cell has spin.", "tests": "On 15 ordered grain boundaries in 11 conductors, 25 Å of each crystal in the slab changed the resistance by at most 0.5%. Relaxing a region about 10 Å thicker around each of those boundaries changed its resistance by at most 2%. As a second code, SIESTA with TBtrans repeated 200 of our smaller ordered boundaries in PBEsol, on the same structures and by the same formula. Of those, 95 had a guest, and 183 were drawn at random. It gave no result on 2 more. Our DFT code's whole resistance differed from SIESTA's by a median 1.3%, and by at most 20%. In seven null tests, in which the guest was the host's own atom in a shaken supercell, the resistance came within 1.5% of the clean boundary's, and our margin for a real change is twice that. Without the refined run, what the guests add in the main method moved by a median 0.2% of the clean boundary's resistance, and by at most 3%, in 51 cells of 19 cases. A null test at copper's coherent twin was then 3.6% off, so without that run the margin is 7% at a boundary that reflects under a tenth.", "lab_check": "We found no usable measurement of what a known amount of an impurity adds to a boundary's resistance. On elemental metals' clean boundaries this method missed its lab check, as in earlier studies, since real polycrystals resisted up to several times as much.", "the_dilute_site": {"about": "In r²SCAN, PBEsol and RPBE, on r²SCAN's structures, scaled to each method's lattice, at a fixed length and at 0 K. A negative energy favours the boundary over the guest's lowest site in the bulk. In 20 tests, twice the area moved such an energy by about 0.04 eV on average (3 to 6% of the mean size), and by 0.2 eV at most. The lab check above isn't of these energies.", "sort": "an added atom", "distance_from_the_boundary's_plane_A": 0.0, "segregation_energy_eV": {"r²SCAN": -0.23, "PBEsol": -0.21, "RPBE": -0.19}}, "by_coverage": [{"guests_per_nm2": 1.24, "guests'_spacing_along_their_rows_and_between_those_A": [9.1, 8.8], "doubts": ["Some of these results are doubtful; see the notes after them."], "results": {"r²SCAN": {"specific_resistance_fOhm_m2": 0.171, "conductance_per_fOhm_m2": 0.9564, "perfect_crystal's_ballistic_conductance_per_fOhm_m2": 1.14, "percent_of_channels_reflected": 16.4, "program's_estimate_of_the_k_sum's_error_in_the_conductance_percent": 0.5}, "PBEsol": {"specific_resistance_fOhm_m2": 0.166, "conductance_per_fOhm_m2": 0.9635, "perfect_crystal's_ballistic_conductance_per_fOhm_m2": 1.15, "percent_of_channels_reflected": 16.0, "program's_estimate_of_the_k_sum's_error_in_the_conductance_percent": 0.5}, "LAK": {"specific_resistance_fOhm_m2": 0.178, "conductance_per_fOhm_m2": 0.9485, "perfect_crystal's_ballistic_conductance_per_fOhm_m2": 1.14, "percent_of_channels_reflected": 16.9, "program's_estimate_of_the_k_sum's_error_in_the_conductance_percent": 0.5}}, "clean_boundary's_specific_resistance_fOhm_m2": {"r²SCAN": 0.153, "PBEsol": 0.151, "LAK": 0.157}, "added_resistance_fOhm_m2": {"r²SCAN": 0.019, "PBEsol": 0.015, "LAK": 0.021}, "added_as_percent_of_the_clean": {"r²SCAN": 12, "PBEsol": 10, "LAK": 13}, "agreement": "All 3 methods with a value have it raise the resistance, by 10% to 13%.", "in_r²SCAN": {"guest's_neighbours_within_1.25_times_its_shortest_bonds_A": {"Cu": [1.78, 1.78, 1.78, 1.78, 1.81]}, "widening_over_the_clean_boundary_A": 0.04, "grains'_slide_from_the_start_A": 0.0, "largest_change_in_a_distance_under_3.5_A_from_the_start_A": 0.02, "guest's_Bader_charge_e": -0.29}, "notes_on_the_results": {"doubts": ["In r²SCAN and PBEsol and LAK this cell or the clean one lacks the second, refined self-consistent run, so their difference is less sure."]}}, {"guests_per_nm2": 2.47, "guests'_spacing_along_their_rows_and_between_those_A": [6.7, 6.1], "doubts": ["Some of these results are doubtful; see the notes after them."], "results": {"r²SCAN": {"specific_resistance_fOhm_m2": 0.206, "conductance_per_fOhm_m2": 0.9257, "perfect_crystal's_ballistic_conductance_per_fOhm_m2": 1.14, "percent_of_channels_reflected": 19.1, "program's_estimate_of_the_k_sum's_error_in_the_conductance_percent": 0.6}, "PBEsol": {"specific_resistance_fOhm_m2": 0.195, "conductance_per_fOhm_m2": 0.9371, "perfect_crystal's_ballistic_conductance_per_fOhm_m2": 1.15, "percent_of_channels_reflected": 18.3, "program's_estimate_of_the_k_sum's_error_in_the_conductance_percent": 0.6}, "LAK": {"specific_resistance_fOhm_m2": 0.216, "conductance_per_fOhm_m2": 0.9151, "perfect_crystal's_ballistic_conductance_per_fOhm_m2": 1.14, "percent_of_channels_reflected": 19.8, "program's_estimate_of_the_k_sum's_error_in_the_conductance_percent": 0.6}}, "clean_boundary's_specific_resistance_fOhm_m2": {"r²SCAN": 0.153, "PBEsol": 0.151, "LAK": 0.157}, "added_resistance_fOhm_m2": {"r²SCAN": 0.054, "PBEsol": 0.044, "LAK": 0.059}, "added_as_percent_of_the_clean": {"r²SCAN": 35, "PBEsol": 29, "LAK": 38}, "agreement": "All 3 methods with a value have it raise the resistance, by 29% to 38%.", "in_r²SCAN": {"guest's_neighbours_within_1.25_times_its_shortest_bonds_A": {"Cu": [1.78, 1.78, 1.78, 1.78, 1.8]}, "widening_over_the_clean_boundary_A": 0.06, "grains'_slide_from_the_start_A": 0.01, "largest_change_in_a_distance_under_3.5_A_from_the_start_A": 0.05, "guest's_Bader_charge_e": -0.29}, "notes_on_the_results": {"doubts": ["In r²SCAN and PBEsol and LAK this cell or the clean one lacks the second, refined self-consistent run, so their difference is less sure."]}}, {"guests_per_nm2": 4.95, "guests'_spacing_along_their_rows_and_between_those_A": [3.6, 5.6], "doubts": ["Some of these results are doubtful; see the notes after them."], "results": {"r²SCAN": {"specific_resistance_fOhm_m2": 0.267, "conductance_per_fOhm_m2": 0.877, "perfect_crystal's_ballistic_conductance_per_fOhm_m2": 1.15, "percent_of_channels_reflected": 23.4, "program's_estimate_of_the_k_sum's_error_in_the_conductance_percent": 0.6}, "PBEsol": {"specific_resistance_fOhm_m2": 0.253, "conductance_per_fOhm_m2": 0.8896, "perfect_crystal's_ballistic_conductance_per_fOhm_m2": 1.15, "percent_of_channels_reflected": 22.5, "program's_estimate_of_the_k_sum's_error_in_the_conductance_percent": 0.6}, "LAK": {"specific_resistance_fOhm_m2": 0.28, "conductance_per_fOhm_m2": 0.8649, "perfect_crystal's_ballistic_conductance_per_fOhm_m2": 1.14, "percent_of_channels_reflected": 24.2, "program's_estimate_of_the_k_sum's_error_in_the_conductance_percent": 0.6}}, "clean_boundary's_specific_resistance_fOhm_m2": {"r²SCAN": 0.153, "PBEsol": 0.151, "LAK": 0.157}, "added_resistance_fOhm_m2": {"r²SCAN": 0.114, "PBEsol": 0.102, "LAK": 0.123}, "added_as_percent_of_the_clean": {"r²SCAN": 75, "PBEsol": 67, "LAK": 78}, "agreement": "All 3 methods with a value have it raise the resistance, by 67% to 78%.", "in_r²SCAN": {"guest's_neighbours_within_1.25_times_its_shortest_bonds_A": {"Cu": [1.78, 1.79, 1.79, 1.79, 1.81]}, "widening_over_the_clean_boundary_A": 0.16, "grains'_slide_from_the_start_A": 0.04, "largest_change_in_a_distance_under_3.5_A_from_the_start_A": 0.08, "guest's_Bader_charge_e": -0.29}, "notes_on_the_results": {"doubts": ["In r²SCAN and PBEsol and LAK this cell or the clean one lacks the second, refined self-consistent run, so their difference is less sure."]}}], "the_boundary": {"about": "In r²SCAN, for the clean boundary in the periodic bicrystal. A bond joins atoms within 3.05 Å. An atom is disturbed if its neighbours lie, as a root mean square, over a tenth of the shortest bond from their places in either grain.", "lattice_constants_A": [3.576, 3.576, 3.576], "energy_J_m2": 0.972, "excess_volume_A3_per_A2": 0.33, "repeat's_area_A2": 20.2, "the_boundary's_plane_is": "a mirror", "disturbed_atoms_per_nm2": 29.7, "net_bonds_missing_per_nm2": 14.8, "shortest_distances_A": {"bicrystal": {"Cu–Cu": 2.29}, "bulk": {"Cu–Cu": 2.53}}}, "structure_at_4.95_guests_per_nm2": {"guest's_place_among_the_atoms_between_counted_from_0": 14, "repeat_in_the_plane_A": [[3.5757, 0.0, 0.0], [0.0, 5.6536, 0.0]], "lower_crystal": {"fills_the_heights_below_A": 2.969, "vectors_A": [[-3.5757, 0.0, 0.0], [0.0, -5.6536, 0.0], [1.7878, -1.6961, 0.5654]], "atoms_A": [["Cu", 0.895, 0.846, 5.513]]}, "atoms_between_A": [["Cu", 0.895, 1.977, 3.249], ["Cu", 2.683, 0.279, 3.808], ["Cu", 0.895, 4.232, 4.38], ["Cu", 2.683, 2.537, 4.947], ["Cu", 0.895, 0.839, 5.501], ["Cu", 2.683, 4.798, 6.063], ["Cu", 0.895, 3.099, 6.642], ["Cu", 2.683, 1.404, 7.196], ["Cu", 0.895, 5.361, 7.758], ["Cu", 2.683, 3.673, 8.329], ["Cu", 0.895, 1.936, 8.908], ["Cu", 2.683, 0.282, 9.454], ["Cu", 0.895, 4.215, 10.014], ["Cu", 2.683, 2.489, 10.497], ["H", 0.896, 4.943, 11.635], ["Cu", 2.683, 4.824, 11.642], ["Cu", 0.896, 1.095, 11.73], ["Cu", 2.683, 2.56, 12.825], ["Cu", 0.896, 4.278, 13.293], ["Cu", 2.684, 0.337, 13.828], ["Cu", 0.896, 1.992, 14.401], ["Cu", 2.684, 3.734, 14.985], ["Cu", 0.896, 5.418, 15.545], ["Cu", 2.684, 1.456, 16.105], ["Cu", 0.896, 3.151, 16.664], ["Cu", 2.684, 4.851, 17.244], ["Cu", 0.896, 0.89, 17.804], ["Cu", 2.684, 2.586, 18.358], ["Cu", 0.896, 4.28, 18.926], ["Cu", 2.684, 0.326, 19.499], ["Cu", 0.896, 2.023, 20.057]], "upper_crystal": {"fills_the_heights_above_A": 20.337, "vectors_A": [[3.5757, 0.0, 0.0], [0.0, 5.6536, 0.0], [-1.7878, 1.6961, 0.5654]], "atoms_A": [["Cu", 2.684, 4.847, 17.228]]}}, "run_times": ["r²SCAN relaxation between two leads, in our DFT code (54 atoms): 11 s on one H200.", "r²SCAN relaxation of a bicrystal and its third vector, in our DFT code, 3 runs (80 to 161 atoms): 12 to 15 s each on one H200.", "r²SCAN relaxation between two leads, in our DFT code, 3 runs (55 to 217 atoms): 119 to 555 s each on 32 vCPUs (AMD EPYC, Intel Xeon).", "r²SCAN transmission in our DFT code (337 atoms): 529 s on one H100.", "PBEsol transmission in our DFT code (337 atoms): 482 s on one H100.", "LAK transmission in our DFT code (337 atoms): 575 s on one H100.", "r²SCAN transmission in our DFT code, 3 runs (84 to 169 atoms): 353 to 1,913 s each on 32 vCPUs (AMD EPYC).", "PBEsol transmission in our DFT code, 3 runs (84 to 169 atoms): 1,004 to 3,245 s each on 32 vCPUs (Intel Xeon).", "LAK transmission in our DFT code, 3 runs (84 to 169 atoms): 567 to 6,660 s each on 32 vCPUs (AMD EPYC, Intel Xeon).", "r²SCAN relaxation of a bicrystal and its third vector, in our DFT code (81 atoms): 53 s on 32 vCPUs (AMD EPYC).", "r²SCAN relaxation of a bicrystal and its third vector, in our DFT code, 2 runs (40 to 41 atoms): 20 to 80 s each on 16 vCPUs (AMD EPYC)."]}